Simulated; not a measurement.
{"material": "amorphous SiO₂/largely crystalline HfO₂ with an oxide layer of 50% Ta and 50% Y", "family": "dipole layers between amorphous silica and largely crystalline hafnia", "design": {"dopant": "Y", "codopant": "Ta", "share": 50}, "added_cations_1e14_per_cm2": {"Ta": 3.63, "Y": 3.63}, "method": "Learned potentials made this structure. NEP89 quenched the two films, and PET-MAD relaxed them, and then, with every mass set to 25 u, melted the middle of the stack at 5000 K, held it at 3200 K for 4.5 ps, cooled it to 1400 K in 9 ps and then to 100 K, and relaxed it. r²SCAN at 500 eV (PAW, Γ point, dipole correction) then relaxed it for up to 12 steps, towards 0.12 eV/Å. Atoms tagged 0 stayed where the potentials put them, and those tagged 2 moved as one body. The undoped stacks' and crystalline oxides' values were calculated beforehand in the DFT code, with the same PAW files. A threshold shift is the vacuum step of a blank, which is the same stack with a layer of HfO₂, less this stack's.", "check_against_measurements": "This method missed its check: for six elements, differences between mean shifts were 0.32 V off, where 0.25 was allowed and predicting no change gives 0.44. That supports a large change's direction, and not its size. The other quantities are unchecked. Measured with Y alone, in other stacks: −0.14 V for 0.1 nm of its oxide, and −0.22 V for 0.7 nm (Zheng et al., IEEE Transactions on Electron Devices, 2022).", "limits": "There is no silicon channel, gate metal or fixed charge, and the layer was put at the interface by hand. The potentials have no explicit long-range electrostatics. PET-MAD's energies favour large dipoles more than r²SCAN's do, so it probably exaggerates differences between layers. The slab's free faces can set its gap. The melt's height is fixed by an assumed volume for each oxide, which the added thickness mostly repeats.", "note": "This is one small glass. Its step scatters from glass to glass by 0.6 to 1.2 V, depending on the layer, so only the mean of many is a prediction. A state's shares are as the DFT code divides it among the atoms, and another division would give other shares.", "zero_of_the_shifts": "The blank only adds HfO₂ to HfO₂, which should shift nothing, yet its vacuum step lies 0.26 ± 0.05 V from that of the stack with no layer, for an unknown cause. So the zero of these shifts is unsure by about that much, and those from the blank were mostly more negative than the measured ones. This layer's mean shift is negative from the blank and positive from the stack with no layer, so the calculation doesn't show which way it moves a threshold.", "threshold_shift_of_all_cells_V": {"mean": -0.255, "standard_error": 0.076, "cells": 125, "mean_from_the_stack_with_no_layer": 0.014}, "r2SCAN": {"vacuum_step_hafnia_less_silica_eV": -0.89, "slab_gap_eV": 3.671, "highest_filled_state_shares": {"Si": 0.0, "O": 0.96, "Hf": 0.04, "Y": 0.0, "Ta": 0.0}, "lowest_empty_state_shares": {"Si": 0.01, "O": 0.35, "Hf": 0.06, "Y": 0.04, "Ta": 0.54}, "threshold_shift_V": -1.511, "largest_force_left_eV_per_angstrom": 0.06, "dopants": {"Ta": {"effective_coordination_number": 4.72, "oxygen_bond_angstrom": 1.925, "share_of_its_oxygens_on_Si": 0.45, "share_of_its_oxygens_on_Hf": 0.35}, "Y": {"effective_coordination_number": 5.2, "oxygen_bond_angstrom": 2.253, "share_of_its_oxygens_on_Si": 0.38, "share_of_its_oxygens_on_Hf": 0.52}}, "Si_O_Si_bridges": 42, "oxygens_on_one_Si": 12, "O_O_bonds": 0}, "structure_from_the_learned_potentials": {"cell_angstrom": [10.5, 10.5, 29.0], "elements": "Si O O O O O Si Si Si O O Si O O O O Si O Si O O Si Si O O O Si O O Si O O Si Si O Si O Si O O Si Si Si O O O O O Si O O O O O O O O O Si O O O Si O Si O Si O O O Si O Hf Hf Hf O O O O O O O O O O O O Hf Hf Hf O O Hf Hf Hf O Hf Hf O Hf Hf O O O O O Hf O O O Hf Hf O Hf O O O Hf O Hf O O O O O O O O Hf O O O O O O Hf Hf Hf O Hf O O O O O O O Y O O Ta O Y Ta O O O Y O Ta O O O Y O O Ta O", "tags": "111000101110100101011000000101000111100011001001010100101011011010010101222211222112211111121122212121211122111121112212211112222212212122211122111111111111111111111111", "positions_angstrom": [[2.24, 7.638, 10.865], [9.01, 5.164, 9.737], [5.27, 8.831, 12.4], [1.648, 9.165, 5.473], [3.771, 7.743, 5.095], [7.476, 1.032, 5.736], [5.614, 4.134, 14.726], [8.667, 5.42, 8.15], [9.552, 4.649, 11.173], [3.14, 4.878, 11.469], [5.442, 3.682, 10.912], [5.131, 8.196, 5.882], [1.29, 10.016, 16.252], [7.151, 5.95, 8.03], [3.136, 3.356, 7.039], [5.38, 6.35, 11.288], [9.757, 3.975, 6.127], [9.746, 5.697, 12.442], [4.71, 3.02, 7.011], [4.254, 3.2, 18.212], [2.121, 4.407, 9.084], [0.182, 9.459, 6.089], [2.316, 7.725, 5.792], [6.136, 0.165, 7.759], [9.752, 8.157, 5.752], [8.655, 4.036, 7.316], [6.038, 0.501, 6.199], [1.814, 9.212, 10.667], [9.465, 2.635, 5.322], [1.795, 4.871, 10.577], [4.958, 1.707, 6.073], [1.26, 6.576, 5.372], [10.224, 6.617, 5.937], [2.184, 8.233, 13.905], [5.007, 4.646, 13.314], [4.904, 2.358, 10.108], [5.636, 5.442, 15.728], [5.891, 5.716, 7.041], [1.317, 1.88, 8.34], [0.708, 3.971, 6.844], [6.381, 10.261, 9.34], [4.754, 4.896, 11.731], [0.189, 0.71, 8.499], [9.818, 6.382, 7.508], [7.516, 7.841, 11.333], [0.458, 9.828, 7.665], [9.933, 0.17, 5.374], [5.821, 0.979, 10.277], [9.016, 1.282, 6.09], [0.53, 3.97, 11.03], [6.062, 6.858, 5.867], [0.029, 0.573, 10.073], [9.345, 1.273, 7.71], [4.539, 5.926, 7.932], [3.458, 7.509, 9.791], [2.402, 7.455, 7.402], [7.912, 10.018, 9.896], [9.585, 5.311, 5.199], [0.567, 10.125, 11.244], [3.515, 1.857, 10.723], [4.741, 8.423, 7.453], [2.947, 9.679, 13.951], [8.27, 9.283, 11.329], [5.104, 2.772, 8.555], [5.889, 7.894, 11.208], [5.697, 9.625, 5.376], [1.774, 3.389, 7.909], [1.246, 6.424, 10.522], [5.662, 4.224, 6.441], [4.73, 2.969, 15.439], [3.788, 7.325, 8.209], [5.635, 8.876, 9.873], [4.323, 4.625, 23.465], [7.823, 9.878, 23.483], [6.072, 1.961, 22.368], [7.823, 0.846, 22.09], [2.435, 7.314, 20.288], [8.601, 8.361, 16.07], [6.074, 8.583, 23.852], [4.324, 3.372, 21.88], [7.826, 8.627, 21.898], [9.502, 6.975, 20.203], [7.107, 0.355, 15.394], [6.07, 5.772, 23.897], [6.069, 0.526, 23.904], [8.43, 5.999, 17.369], [6.107, 2.246, 20.132], [9.972, 4.495, 17.324], [4.206, 7.97, 19.618], [7.647, 6.907, 19.228], [6.032, 7.456, 20.298], [4.323, 0.845, 22.083], [0.785, 6.303, 19.618], [0.916, 2.77, 19.62], [4.322, 9.879, 23.48], [0.822, 0.846, 22.084], [0.822, 4.626, 23.47], [7.848, 3.293, 19.672], [4.325, 8.625, 21.896], [4.591, 1.233, 19.076], [7.821, 4.625, 23.468], [7.147, 3.548, 14.507], [2.572, 0.529, 23.901], [0.973, 0.744, 19.111], [5.939, 0.318, 18.023], [9.987, 4.419, 19.412], [2.574, 7.215, 22.377], [9.569, 3.333, 23.843], [8.396, 3.183, 17.689], [0.636, 8.787, 14.089], [3.977, 4.276, 19.852], [9.64, 10.316, 19.139], [9.576, 8.585, 23.853], [7.213, 9.609, 17.165], [9.468, 1.855, 20.17], [8.123, 8.993, 18.959], [7.823, 6.1, 22.085], [9.572, 1.964, 22.372], [3.245, 1.075, 17.464], [9.574, 7.216, 22.378], [2.574, 5.774, 23.898], [3.686, 9.995, 19.572], [9.672, 4.11, 15.236], [2.044, 4.65, 19.824], [2.852, 2.254, 20.219], [2.574, 3.334, 23.836], [0.818, 3.373, 21.886], [9.574, 0.528, 23.905], [2.573, 1.962, 22.366], [7.822, 3.373, 21.883], [6.334, 7.676, 17.66], [9.572, 5.774, 23.898], [0.824, 6.098, 22.084], [0.664, 6.178, 17.622], [0.823, 8.624, 21.896], [7.207, 6.874, 15.956], [0.823, 9.88, 23.479], [6.073, 7.216, 22.376], [6.071, 3.331, 23.837], [2.176, 9.95, 18.104], [0.989, 3.087, 17.609], [6.999, 5.009, 19.592], [4.324, 6.098, 22.079], [2.573, 8.586, 23.85], [9.855, 9.111, 11.541], [2.351, 7.261, 15.17], [7.767, 6.195, 14.138], [3.702, 0.122, 12.012], [8.87, 0.43, 17.471], [0.413, 8.831, 18.453], [6.298, 9.935, 13.91], [3.262, 8.234, 17.786], [8.453, 1.969, 15.826], [8.692, 4.686, 13.705], [5.127, 0.755, 13.482], [8.526, 3.672, 12.023], [2.176, 1.863, 15.042], [3.789, 6.418, 16.656], [9.988, 1.051, 14.619], [3.109, 2.82, 16.443], [1.25, 0.468, 12.44], [7.718, 10.073, 12.648], [2.723, 4.592, 16.298], [0.233, 8.028, 16.29], [6.045, 8.504, 15.203], [4.246, 5.973, 18.852], [1.154, 0.335, 14.505], [2.586, 7.564, 12.454]]}, "structure_after_r2SCAN": {"cell_angstrom": [10.5, 10.5, 29.0], "elements": "Si O O O O O Si Si Si O O Si O O O O Si O Si O O Si Si O O O Si O O Si O O Si Si O Si O Si O O Si Si Si O O O O O Si O O O O O O O O O Si O O O Si O Si O Si O O O Si O Hf Hf Hf O O O O O O O O O O O O Hf Hf Hf O O Hf Hf Hf O Hf Hf O Hf Hf O O O O O Hf O O O Hf Hf O Hf O O O Hf O Hf O O O O O O O O Hf O O O O O O Hf Hf Hf O Hf O O O O O O O Y O O Ta O Y Ta O O O Y O Ta O O O Y O O Ta O", "tags": "111000101110100101011000000101000111100011001001010100101011011010010101222211222112211111121122212121211122111121112212211112222212212122211122111111111111111111111111", "positions_angstrom": [[2.172, 7.702, 10.801], [9.016, 5.176, 9.715], [5.208, 8.885, 12.338], [1.648, 9.165, 5.473], [3.771, 7.743, 5.095], [7.476, 1.032, 5.736], [5.528, 4.3, 14.671], [8.667, 5.42, 8.15], [9.535, 4.687, 11.16], [3.104, 4.959, 11.426], [5.396, 3.712, 10.908], [5.131, 8.196, 5.882], [1.146, 10.25, 16.108], [7.151, 5.95, 8.03], [3.136, 3.356, 7.039], [5.353, 6.394, 11.197], [9.757, 3.975, 6.127], [9.69, 5.799, 12.364], [4.71, 3.02, 7.011], [4.106, 3.458, 18.039], [2.089, 4.426, 9.072], [0.182, 9.459, 6.089], [2.316, 7.725, 5.792], [6.136, 0.165, 7.759], [9.752, 8.157, 5.752], [8.655, 4.036, 7.316], [6.038, 0.501, 6.199], [1.728, 9.265, 10.551], [9.465, 2.635, 5.322], [1.756, 4.922, 10.551], [4.958, 1.707, 6.073], [1.26, 6.576, 5.372], [10.224, 6.617, 5.937], [2.06, 8.419, 13.821], [4.934, 4.804, 13.259], [4.866, 2.39, 10.1], [5.558, 5.62, 15.649], [5.891, 5.716, 7.041], [1.317, 1.88, 8.34], [0.708, 3.971, 6.844], [6.348, 10.284, 9.334], [4.713, 4.964, 11.674], [0.189, 0.71, 8.499], [9.818, 6.382, 7.508], [7.471, 7.885, 11.317], [0.458, 9.828, 7.665], [9.933, 0.17, 5.374], [5.735, 0.977, 10.274], [9.016, 1.282, 6.09], [0.518, 4.016, 11.056], [6.062, 6.858, 5.867], [-0.069, 0.619, 10.052], [9.345, 1.273, 7.71], [4.539, 5.926, 7.932], [3.427, 7.55, 9.776], [2.402, 7.455, 7.402], [7.875, 10.058, 9.878], [9.585, 5.311, 5.199], [0.5, 10.162, 11.192], [3.443, 1.924, 10.651], [4.741, 8.423, 7.453], [2.865, 9.836, 13.875], [8.225, 9.323, 11.31], [5.104, 2.772, 8.555], [5.847, 7.939, 11.173], [5.697, 9.625, 5.376], [1.774, 3.389, 7.909], [1.2, 6.47, 10.457], [5.662, 4.224, 6.441], [4.636, 3.127, 15.342], [3.788, 7.325, 8.209], [5.609, 8.891, 9.824], [4.186, 4.928, 23.274], [7.686, 10.181, 23.292], [5.936, 2.264, 22.177], [7.686, 1.149, 21.9], [2.304, 7.603, 20.098], [8.453, 8.608, 15.888], [5.937, 8.886, 23.661], [4.187, 3.675, 21.689], [7.689, 8.93, 21.707], [9.376, 7.231, 20.028], [6.993, 0.548, 15.27], [5.934, 6.076, 23.707], [5.932, 0.83, 23.713], [8.345, 6.266, 17.218], [5.958, 2.533, 19.945], [9.856, 4.751, 17.181], [4.082, 8.245, 19.438], [7.524, 7.157, 19.084], [5.905, 7.738, 20.117], [4.186, 1.148, 21.892], [0.669, 6.566, 19.457], [0.791, 3.028, 19.45], [4.185, 10.183, 23.289], [0.685, 1.149, 21.893], [0.686, 4.93, 23.279], [7.709, 3.557, 19.49], [4.188, 8.928, 21.706], [4.442, 1.49, 18.912], [7.684, 4.928, 23.278], [7.053, 3.716, 14.436], [2.436, 0.832, 23.71], [0.831, 1.011, 18.925], [5.793, 0.538, 17.887], [9.86, 4.669, 19.245], [2.437, 7.518, 22.186], [9.432, 3.636, 23.652], [8.27, 3.432, 17.521], [0.521, 8.995, 13.967], [3.855, 4.547, 19.673], [9.522, 10.568, 19.009], [9.439, 8.889, 23.663], [7.089, 9.836, 17.054], [9.328, 2.122, 19.989], [8.011, 9.236, 18.813], [7.686, 6.404, 21.894], [9.435, 2.267, 22.181], [3.107, 1.318, 17.307], [9.437, 7.52, 22.187], [2.438, 6.077, 23.707], [3.533, 10.266, 19.419], [9.596, 4.306, 15.124], [1.925, 4.919, 19.645], [2.717, 2.522, 20.039], [2.437, 3.637, 23.645], [0.681, 3.676, 21.695], [9.437, 0.832, 23.714], [2.436, 2.266, 22.176], [7.685, 3.677, 21.692], [6.23, 7.902, 17.514], [9.436, 6.077, 23.707], [0.687, 6.401, 21.893], [0.557, 6.417, 17.461], [0.686, 8.927, 21.705], [7.097, 7.096, 15.815], [0.686, 10.183, 23.288], [5.936, 7.519, 22.186], [5.934, 3.634, 23.646], [2.045, 10.197, 17.95], [0.901, 3.356, 17.441], [6.847, 5.262, 19.392], [4.187, 6.402, 21.888], [2.436, 8.889, 23.659], [9.808, 9.133, 11.501], [2.183, 7.454, 15.086], [7.669, 6.371, 14.013], [3.628, 0.168, 11.899], [8.75, 0.667, 17.338], [0.291, 9.075, 18.309], [6.208, 10.081, 13.815], [3.177, 8.516, 17.597], [8.366, 2.153, 15.701], [8.58, 4.842, 13.626], [5.046, 0.879, 13.309], [8.478, 3.744, 11.988], [2.076, 2.088, 14.868], [3.692, 6.673, 16.505], [9.89, 1.277, 14.448], [2.968, 3.07, 16.287], [1.201, 0.562, 12.323], [7.67, 10.149, 12.595], [2.642, 4.842, 16.08], [0.08, 8.257, 16.166], [5.868, 8.674, 15.089], [4.114, 6.246, 18.685], [1.053, 0.558, 14.371], [2.483, 7.701, 12.393]]}, "run_times": ["melt and quench of 2 cells with the learned potential PET-MAD, 64 runs (168 atoms): 2,266 to 6,217 s each on 4 vCPUs (AMD EPYC, Intel Xeon).", "r²SCAN relaxation, 128 runs (168 atoms): 132 to 744 s each on 16 vCPUs (AMD EPYC, Intel Xeon).", "HSE06 single point, 4 runs (168 atoms): 416 to 631 s each on 16 vCPUs (AMD EPYC)."]}